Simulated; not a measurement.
{"formula": "Ti6ON2", "space_group": "P-31m", "property": "surface energy and work function", "of": {"face": "(0 0 0 1)", "termination": "3 Ti, with ON2 at 1.20 Å beneath it as cut"}, "method": {"name": "r²SCAN on a slab", "program": "dft", "known_error": "In our r²SCAN tests, work functions were 0.2 eV too low on average and up to 0.7 (37 faces of 16 crystals), and five elements' mean surface energies within 21% of measurement; compounds' are untested."}, "notes": ["The surface stress is rough: in our test on one face of a metal, it went from 0.8 to 1.9 N/m with the mesh and the thickness.", "The cut breaks 38.9 Ti–Ti (2.89 to 2.93 Å) bonds per nm², for the two new faces together.", "The slab is bare and stoichiometric. A learned potential (PET-OMat) chose its cut and starting positions, from which r²SCAN relaxed it. A reconstruction may have been missed, and no other thickness was tried."], "structure": {"cell": {"a": 5.171, "c": 4.762}, "sites": [["Ti", "6k", 0.3373, 0, 0.2528], ["O", "1a", 0, 0, 0], ["N", "2c", "1/3", "2/3", 0]], "relaxed_in": "r²SCAN", "starting_structure": "a calculated one from the Alexandria database", "slab": {"atoms": 27, "thickness_A": 14.3, "surface_cell": {"a": 5.17, "b": 5.17, "gamma": 120.0}}}, "values": {"surface_energy_J_per_m2": 2.77, "work_function_eV": 4.86, "tensile_surface_stress_averaged_over_directions_N_per_m": 0.5, "outer_atoms_move_out_from_slab_middle_A": {"Ti": -0.04}}, "ground_state": {"method": "r²SCAN", "program": "dft", "energy_above_hull_meV_per_atom": 15, "magnetic_order": "none"}, "run_times": {"this_property": ["The learned potential PET-OMat, first guess at the structure, which DFT may not use (9 atoms): 12 s on 4 vCPUs (AMD EPYC).", "The learned potential PET-OMat, screening and relaxations of candidate slabs, 3 runs (at most 112 atoms): from 32 s (1 face) to 2.2 min (13 faces) on 16 vCPUs, summing to 3.7 min.", "r²SCAN relaxation in a fixed cell (45 atoms, 36 k-points, cell with vacuum, 5 steps): 31 s on 16 vCPUs (AMD EPYC).", "r²SCAN single point (45 atoms, 64 k-points, cell with vacuum): 29 s on 16 vCPUs (AMD EPYC).", "r²SCAN single point, 2 runs (9 atoms): 22 s (1,694 k-points) and 65 s (1,856 k-points) on 4 vCPUs (Intel Xeon 6975P-C).", "r²SCAN single point (18 atoms, 960 k-points): 5 s on one H100 GPU.", "r²SCAN relaxation in a fixed cell, 3 runs (cell with vacuum): from 12 s (27 atoms, 49 k-points, 4 steps) to 92 s (54 atoms, 36 k-points, 6 steps) on 16 vCPUs (AMD EPYC), summing to 2.6 min.", "r²SCAN single point, 4 runs: from 11 s (27 atoms, 121 k-points, cell with vacuum) to 82 s (54 atoms, 64 k-points, cell with vacuum) on 16 vCPUs (AMD EPYC), summing to 3.1 min.", "Together these used 2.9 vCPU-hours and 5 s of an H100.", "These runs were for 4 cuts of its faces together."]}}